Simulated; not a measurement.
{"subject": "Segregation of Ru in place of Ni to the Σ7 (321)[-111] symmetric tilt boundary of NiAl (CsCl type)", "series": ["Guests in place of Ni at the Σ7 (321)[-111] symmetric tilt boundary of NiAl (CsCl type), in which the guest changes", "Ru in place of Ni at the grain boundaries of NiAl (CsCl type), in which the boundary changes"], "method": "Plane-wave PAW r²SCAN, at a cutoff of 480 eV, with no spin–orbit coupling, zero-point energy or entropy. The periodic cell has 204 sites and one guest for every 0.92 nm² of the boundary, 9.1 Å from its images. Its size is fixed, and its second boundary, whose atoms are held, is 13.2 Å away. The learned potential PET-MAD proposed forms at the boundary from 58 starts. r²SCAN relaxed 9 of those forms, mostly the likeliest to be lowest. The perfect crystal, in a cell of 128 sites, was searched likewise. Throughout, the perfect crystal included, the guest replaces one Ni atom. It may prefer another sort of site, which isn't compared here. A guest beside a vacancy wasn't tried, and a large one may lie lower there. Relaxations ran to 0.015 eV/Å, looser than the program's default, on 4 k-points with a Gaussian smearing of 0.25 eV. Each energy is a single point on 24 k-points, at a smearing of 0.15 eV, with a search for lower electronic states, extrapolated to no smearing. In those the program solves a few k-points and interpolates to the rest, which isn't its default, and the search's trials take a coarser mesh. The other cells' meshes are about as dense. The other methods are such single points on r²SCAN's lowest structures, scaled to their own volume of NiAl: PBEsol (360 eV, lengths × 0.9993) and RPBE (360 eV, lengths × 1.0186). Neighbours are an element's atoms up to 1.25 times as far as its nearest. A segregation energy is a form's energy less that of the guest's lowest form in the perfect crystal, so a negative one means that the boundary binds it. Whether the guest would dissolve or precipitate isn't tested.", "known_errors": "In our tests on 6 cases in conducting compounds, twice the area moved the lowest segregation energy by 0.03 eV on average (3% of the mean size, and at most 0.05 eV), and the change in the work of separation by 0.02 eV on average (2% of the mean size, and at most 0.03 eV). Harder searches on other potentials found a form over 0.05 eV lower, in the bulk or at the boundary, in 1 of 20 random cases, and on the faces in 1 of 20. The wider cells were of NiAl, RuAl and TiN, the searches were in those, ZrN and TaN, and neither had a silicide or an antisite.", "lab_check": "Too few measurements could be compared to pass or fail our segregation energies in conducting compounds. Against the only one, a loosely measured free energy in NiAl, r²SCAN bound the guest too strongly, by 438% of the measured size.", "clean_boundary": {"method": "r²SCAN", "crystal": "CsCl type", "sigma": 7, "disorientation_deg": 38.21, "energy_J_m2": 1.101, "excess_volume_A": 0.23, "work_of_separation_J_m2": 3.0, "roomiest_hole_radius_A": 1.91, "roomiest_hole_radius_in_the_bulk_A": 1.6, "repeat_in_coincidence_cells": 1, "found_by": "A search of 787 trials on interatomic potentials, ranked by the learned PET-MAD, varied the grains' slide, the boundary's number of atoms and its repeat, at the crystal's composition. r²SCAN relaxed the lowest candidates, and this is the lowest of those that ended soundly, or the simplest that ties with it."}, "in_the_perfect_crystal": [{"form": "in place of Ni", "r²SCAN": {"site_without_the_guest": {"neighbours": "8 Al at a mean 2.48 Å and 6 Ni at a mean 2.86 Å", "Voronoi_volume_A3": 11.7}, "guest_to_neighbours_A": {"Al": [2.51, 2.51, 2.51, 2.51, 2.51, 2.51, 2.52, 2.52], "Ni": [2.86, 2.86, 2.86, 2.86, 2.86, 2.86]}, "guest_Voronoi_volume_A3": 12.1, "largest_move_of_the_host_A": 0.03, "guest_Bader_charge_e": -3.12}}], "at_the_boundary": [{"form": "in place of Ni, 1.4 Å from the plane (the roomiest site)", "such_places_per_nm2": 3.26, "r²SCAN": {"site_without_the_guest": {"neighbours": "7 Al at a mean 2.55 Å and 5 Ni at a mean 2.90 Å", "Voronoi_volume_A3": 13.3}, "guest_off_that_site_A": 0.43, "guest_to_neighbours_A": {"Al": [2.45, 2.51, 2.53, 2.53, 2.54, 2.65, 2.68, 2.94], "Ni": [2.77, 2.88, 2.93, 2.97, 3.09, 3.17, 3.42]}, "guest_Voronoi_volume_A3": 13.6, "largest_move_of_the_host_A": 0.11, "guest_Bader_charge_e": -2.51, "segregation_energy_eV": -0.16}}, {"form": "in place of Ni, 2.8 Å from the plane", "such_places_per_nm2": 3.26, "r²SCAN": {"site_without_the_guest": {"neighbours": "8 Al at a mean 2.48 Å and 6 Ni at a mean 2.87 Å", "Voronoi_volume_A3": 11.7}, "guest_to_neighbours_A": {"Al": [2.43, 2.49, 2.5, 2.51, 2.51, 2.51, 2.53, 2.6], "Ni": [2.81, 2.83, 2.87, 2.87, 2.91, 2.94]}, "guest_Voronoi_volume_A3": 12.1, "largest_move_of_the_host_A": 0.06, "guest_Bader_charge_e": -3.23, "segregation_energy_eV": -0.15}}, {"form": "in place of Ni, 2.8 Å from the plane", "such_places_per_nm2": 3.26, "r²SCAN": {"site_without_the_guest": {"neighbours": "8 Al at a mean 2.47 Å and 6 Ni at a mean 2.90 Å", "Voronoi_volume_A3": 11.7}, "guest_to_neighbours_A": {"Al": [2.46, 2.46, 2.5, 2.51, 2.52, 2.53, 2.53, 2.57], "Ni": [2.81, 2.83, 2.83, 2.89, 2.91, 2.93]}, "guest_Voronoi_volume_A3": 12.1, "largest_move_of_the_host_A": 0.55, "guest_Bader_charge_e": -3.24, "segregation_energy_eV": -0.12}}, {"form": "in place of Ni, 1.2 Å from the plane", "such_places_per_nm2": 3.26, "r²SCAN": {"site_without_the_guest": {"neighbours": "7 Al at a mean 2.50 Å and 6 Ni at a mean 2.92 Å", "Voronoi_volume_A3": 13.0}, "guest_to_neighbours_A": {"Al": [2.48, 2.52, 2.52, 2.53, 2.57, 2.6, 2.62, 2.93], "Ni": [2.81, 2.87, 2.95, 2.98, 3.01, 3.11]}, "guest_Voronoi_volume_A3": 13.3, "largest_move_of_the_host_A": 0.52, "guest_Bader_charge_e": -2.79, "segregation_energy_eV": -0.11}}, {"form": "in place of Ni, 3.5 Å from the plane", "such_places_per_nm2": 3.26, "r²SCAN": {"site_without_the_guest": {"neighbours": "8 Al at a mean 2.49 Å and 6 Ni at a mean 2.87 Å", "Voronoi_volume_A3": 11.8}, "guest_to_neighbours_A": {"Al": [2.44, 2.51, 2.51, 2.51, 2.52, 2.52, 2.54, 2.61], "Ni": [2.81, 2.84, 2.86, 2.88, 2.89, 2.94]}, "guest_Voronoi_volume_A3": 12.2, "largest_move_of_the_host_A": 0.06, "guest_Bader_charge_e": -3.12, "segregation_energy_eV": -0.03}}, {"form": "in place of Ni, 0.5 Å from the plane", "such_places_per_nm2": 3.26, "r²SCAN": {"site_without_the_guest": {"neighbours": "7 Al at a mean 2.48 Å and 6 Ni at a mean 2.80 Å", "Voronoi_volume_A3": 12.1}, "guest_to_neighbours_A": {"Al": [2.46, 2.49, 2.51, 2.52, 2.54, 2.56, 2.57], "Ni": [2.62, 2.87, 2.88, 2.92, 2.92, 2.94]}, "guest_Voronoi_volume_A3": 12.7, "largest_move_of_the_host_A": 0.57, "guest_Bader_charge_e": -2.82, "segregation_energy_eV": -0.02}}, {"form": "in place of Ni, 1.5 Å from the plane (the tightest site)", "such_places_per_nm2": 3.26, "r²SCAN": {"site_without_the_guest": {"neighbours": "7 Al at a mean 2.41 Å and 5 Ni at a mean 2.71 Å", "Voronoi_volume_A3": 11.2}, "guest_to_neighbours_A": {"Al": [2.39, 2.41, 2.46, 2.46, 2.47, 2.48, 2.5], "Ni": [2.72, 2.73, 2.76, 2.82, 2.92]}, "guest_Voronoi_volume_A3": 12.1, "largest_move_of_the_host_A": 0.66, "guest_Bader_charge_e": -3.42, "segregation_energy_eV": 0.45}}], "lowest_form": {"segregation_energy_eV": {"r²SCAN": -0.16, "PBEsol": -0.13, "RPBE": -0.08}, "agreement": "The methods agree on the sign. In r²SCAN, PBEsol and RPBE the boundary binds the guest. They span 0.08 eV, or 50% of the largest."}, "cohesion": {"method": "The cell is parted at the weakest cut that was found for the clean boundary (others may be as weak) by 13 Å of vacuum, with a dipole correction, and relaxed. The change in the work of separation is the guest's energy on the faces less that in its lowest form at the boundary (Rice and Wang's measure), so a positive one strengthens it and a negative one embrittles it. This is ideal brittle parting, with no plasticity, and it matters only as far as the guest gathers there. r²SCAN relaxed 3 of the potential's forms on the faces.", "lab_check": "Too few measurements could be compared to pass or fail our changes to cohesion in conducting compounds. r²SCAN had the right sign for 0 of 2 guests that mechanical tests find to strengthen NiAl's boundaries, or for 2 of 2 with the guest left where the cut finds it. No other compound was checked.", "with_the_guest_in_its_lowest_form_on_or_just_under_either_face": {"form": "in place of Ni, 3.0 Å beneath the outermost plane of a face that ends in Al and Ni", "r²SCAN": {"site_without_the_guest": {"neighbours": "8 Al at a mean 2.50 Å and 6 Ni at a mean 2.85 Å", "Voronoi_volume_A3": 11.9}, "guest_to_neighbours_A": {"Al": [2.49, 2.5, 2.52, 2.52, 2.53, 2.53, 2.56, 2.57], "Ni": [2.81, 2.84, 2.85, 2.86, 2.87, 2.89]}, "guest_Voronoi_volume_A3": 12.2, "largest_move_of_the_host_A": 0.07, "guest_Bader_charge_e": -2.94, "change_in_work_function_eV": 0.01, "segregation_energy_eV": -0.07}, "change_in_work_of_separation_eV_per_guest": {"r²SCAN": 0.1, "PBEsol": 0.08, "RPBE": 0.05}, "at_this_coverage": {"r²SCAN": {"J_m2": 0.02, "percent_of_the_clean_work": 0.6}}, "agreement": "In r²SCAN and PBEsol it raises the work of separation of the boundary. In RPBE the value is within 0.05 eV of zero. They span 0.05 eV, or 50% of the largest."}, "with_the_guest_left_where_that_cut_finds_it": "That cut misses the guest, which stays 1.4 Å under a face."}, "structure": {"about": "The lowest form at the boundary, relaxed in r²SCAN, in Å, from the guest outwards. The boundary is normal to z.", "cell": [[8.267, -6.186, 0.0], [6.614, 6.186, 0.0], [0.0, 0.0, 26.488]], "atoms": "Ru 0.00 0.00 0.00; Al -0.91 2.26 0.28; Al -0.90 -1.94 1.30; Al 2.53 -0.02 -0.01; Al 0.78 -2.17 -1.03; Al -2.54 -0.02 -0.04; Al 0.69 1.76 -1.85; Al -0.87 -0.42 -2.50; Ni 1.59 2.25 0.27; Ni 1.62 -1.99 1.30; Ni -1.70 -2.15 -1.04; Al 0.85 -0.24 2.81; Ni 1.62 -0.42 -2.45; Ni -1.83 1.71 -1.82; Ni 0.05 2.06 2.40; Ni -1.61 -0.29 3.01; Ni -0.07 -3.96 0.28; Al -2.44 2.02 2.42; Al 2.53 2.02 2.41; Ni 3.26 -2.17 -1.05; Ni 3.12 1.80 -1.86; Ni -3.39 2.26 0.28; Ni -3.35 -2.00 1.35; Ni -0.05 4.06 -1.05; Ni -0.10 -2.63 -3.31; Ni -3.33 -0.44 -2.58; Ni -0.13 1.34 -4.08; Ni 3.33 -0.28 2.98; Al 0.75 4.24 1.31; Al 4.06 2.21 0.27; Al -0.70 -2.44 3.92; Al 2.41 -4.00 0.26; Al 4.06 -1.95 1.32; Ni -1.68 4.22 1.35; Al -4.20 -2.05 -0.98; Al 4.07 -0.40 -2.49; Al 2.39 -2.63 -3.31; Ni 1.83 -2.40 3.84; Al -0.78 1.50 4.59; Al 0.88 -4.17 2.41; Ni -4.89 0.05 0.49; Al 2.35 1.34 -4.10; Al -0.97 -4.47 -1.83; Al -0.93 3.54 -3.30; Al 0.75 -0.86 -4.80; Al -4.26 1.71 -1.82; Al -2.54 4.14 -0.96; Al -2.57 -2.64 -3.31; Al -4.10 -0.25 2.89; Ni 1.45 -4.43 -1.87; Ni -1.60 -4.12 2.41; Al -2.59 1.35 -4.10; Ni 1.69 1.46 4.56; Ni 5.05 0.06 0.49; Ni 1.56 3.59 -3.28; Ni -1.71 -0.88 -4.84; Ni 0.12 -0.67 5.30; Al 0.96 3.74 3.93; Ni -3.13 -2.41 3.86; Ni -1.48 3.78 3.87; Ni -3.27 1.47 4.57; Ni -4.91 2.05 2.41; Ni 3.22 -0.86 -4.85; Al -2.38 -0.68 5.35; Ni -3.39 3.59 -3.25; Al 2.58 -0.68 5.34; Al -0.82 6.17 -0.04; Al 4.26 -2.45 3.93; Al -5.84 -0.40 -2.51; Al 4.18 1.50 4.59; Al 0.71 -4.85 -4.12; Al 0.73 3.10 -5.61; Ni 4.83 1.33 -4.06; Al -4.21 -0.86 -4.84; Al -0.93 -3.09 -5.61; Al -0.92 0.90 -6.37; Al 5.81 -0.24 2.90; Ni 0.03 -4.71 4.57; Ni 1.56 -3.07 -5.60; Ni 1.57 0.90 -6.38; Ni -5.09 1.34 -4.06; Ni -1.75 3.12 -5.61; Al 0.91 -2.90 6.10; Ni 0.07 3.29 6.15; Ni -1.58 -2.90 6.15; Al 0.90 1.08 6.88; Ni 6.59 -0.44 -2.56; Ni -1.59 1.08 6.86; Ni 3.21 3.11 -5.60; Ni -0.07 5.30 -4.86; Ni -0.09 -1.31 -7.09; Ni -4.85 -0.68 5.32; Ni -6.58 -0.28 2.99; Ni -3.39 0.91 -6.38; Al -2.39 3.29 6.11; Ni 5.07 -0.68 5.32; Al 2.57 3.28 6.11; Al -5.74 1.50 4.59; Al 5.70 -0.87 -4.83; Al 4.04 -3.08 -5.59; Ni 3.38 -2.89 6.15; Al 4.04 0.90 -6.37; Al 2.38 -1.30 -7.14; Al -2.58 -1.30 -7.14; Al -0.73 5.51 5.35; Ni 3.37 1.08 6.86; Al -0.74 -1.12 7.64; Ni 1.73 -1.13 7.64; Al -4.06 1.08 6.88; Ni -0.09 -5.29 -6.39; Ni -0.13 2.66 -7.93; Ni -3.23 -1.13 7.65; Al 2.36 2.66 -7.90; Al 0.71 -3.53 -7.90; Al -0.93 4.88 -7.15; Al 0.76 0.48 -8.66; Al -5.87 0.91 -6.37; Ni 1.72 -5.10 6.86; Ni 4.88 -1.31 -7.11; Al -2.60 2.66 -7.91; Al 4.21 -1.12 7.65; Ni -5.05 -1.31 -7.10; Ni -1.70 0.52 -8.68; Ni -1.78 -3.53 -7.94; Al -0.77 2.84 8.42; Ni 0.05 -3.32 8.39; Ni 1.70 2.86 8.39; Al 5.86 1.08 6.88; Ni 0.12 0.65 9.18; Ni 3.18 -3.53 -7.93; Ni 3.26 0.51 -8.68; Ni -1.58 5.06 7.65; Al -2.42 -3.34 8.42; Al 2.54 -3.34 8.42; Ni -3.26 2.86 8.40; Al -2.38 0.64 9.13; Al 2.58 0.64 9.13; Al -0.97 -1.76 -9.32; Al -5.71 -1.12 7.65; Al -4.20 0.48 -8.66; Ni 1.47 -1.80 -9.39; Al 0.90 -1.57 9.93; Ni -3.49 -1.80 -9.39; Ni -1.57 -1.61 9.98; Al 3.99 -1.76 -9.33; Al 0.68 4.43 -9.32; Al 5.72 0.48 -8.67; Ni -4.84 0.65 9.19; Ni 5.08 0.65 9.19; Ni -1.84 4.39 -9.40; Ni 1.60 2.27 -10.27; Al -0.87 2.23 -10.37; Ni 3.39 -1.61 9.98; Al 0.93 -5.55 9.13; Ni -0.07 -0.08 -10.84; Al -4.06 -1.57 9.93; Ni -6.66 0.52 -8.68; Ni 0.08 4.58 9.98; Ni -0.05 -3.92 -10.27; Ni -3.36 2.27 -10.27; Al 0.86 2.38 10.75; Ni -1.66 2.42 10.70; Al 2.41 -0.04 -10.84; Al -2.55 -0.04 -10.84; Al -2.40 4.62 9.94; Al 2.43 -3.96 -10.37; Al 4.09 2.23 -10.37; Al -0.79 -3.80 10.75; Al -0.70 0.26 11.42; Ni 3.30 2.42 10.70; Ni 1.65 -3.77 10.70; Ni 1.83 0.21 11.38; Al -4.10 2.38 10.76; Ni -3.13 0.21 11.39; Ni 4.89 -0.08 -10.84; Ni -5.03 -0.08 -10.84; Al -0.80 -2.26 -11.94; Al 4.26 0.26 11.42; Ni 1.63 -2.23 -11.91; Ni 0.03 -2.04 12.20; Ni -3.33 -2.23 -11.91; Al 0.86 3.93 -11.94; Ni -1.67 3.96 -11.91; Al -2.44 -2.14 12.27; Al 2.52 -2.14 12.27; Al -5.66 0.26 11.42; Al 4.16 -2.26 -11.94; Al -0.79 4.04 12.27; Ni -0.12 1.94 -12.83; Ni 1.69 4.14 12.20; Al 0.88 -0.22 -12.98; Ni -1.61 -0.26 -12.98; Al 7.37 -0.04 -10.84; Ni 6.79 0.21 11.39; Ni 4.99 -2.04 12.20; Ni 3.35 -0.26 -12.98; Al 2.44 2.00 13.20; Al -2.52 2.00 13.20; Al -4.08 -0.22 -12.98; Ni 4.84 1.94 -12.83; Al 0.79 -4.18 13.20; Ni -5.08 1.94 -12.83; Al 5.84 -0.22 -12.98; Ni -6.57 -0.26 -12.98"}, "run_times": ["relaxations with the learned potential PET-MAD, which propose the guest's sites, 3 runs (128 to 204 atoms): 56 to 312 s each on 16 vCPUs (AMD EPYC, Intel Xeon).", "r²SCAN relaxation, 2 runs (128 atoms): 86 to 139 s each on 8 vCPUs (AMD EPYC, Intel Xeon).", "r²SCAN single point, with a search for lower electronic states, in the DFT code, 3 runs (128 to 204 atoms): 30 to 73 s each on one H200.", "r²SCAN single point, with a search for lower electronic states, in the DFT code (128 atoms): 396 s on 16 vCPUs (Intel Xeon).", "PBEsol stresses of the perfect crystal, for its lattice, in the DFT code (2 atoms): 5 s on 16 vCPUs (AMD EPYC).", "PBEsol single point, with a search for lower electronic states, in the DFT code, 2 runs (128 atoms): 56 to 111 s each on 16 vCPUs (AMD EPYC, Intel Xeon).", "RPBE stresses of the perfect crystal, for its lattice, in the DFT code (2 atoms): 7 s on 16 vCPUs (AMD EPYC).", "RPBE single point, with a search for lower electronic states, in the DFT code, 2 runs (128 atoms): 70 to 88 s each on 16 vCPUs (AMD EPYC).", "r²SCAN relaxation, 2 runs (204 atoms): 14 s each on one H200.", "r²SCAN relaxation, 13 runs (204 atoms): 94 to 435 s each on 16 vCPUs (AMD EPYC, AMD EPYC 9755, Intel Xeon).", "r²SCAN relaxation, 6 runs (204 atoms): 11 to 16 s each on one H100.", "r²SCAN single point, with a search for lower electronic states, in the DFT code, 9 runs (204 atoms): 51 to 77 s each on one H100.", "PBEsol single point, with a search for lower electronic states, in the DFT code, 3 runs (204 atoms): 29 to 36 s each on one H100.", "PBEsol single point, with a search for lower electronic states, in the DFT code, 2 runs (204 atoms): 28 s each on one H200.", "RPBE single point, with a search for lower electronic states, in the DFT code, 3 runs (204 atoms): 27 to 45 s each on one H100.", "RPBE single point, with a search for lower electronic states, in the DFT code, 2 runs (204 atoms): 33 to 34 s each on one H200."]}